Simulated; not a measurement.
{"formula": "SnGe3Te4", "space_group": "Pmn2_1", "property": "band gap under pressure", "method": {"name": "r²SCAN+rVV10, from cells of slightly less and more volume with the shape and atoms relaxed, at 0 K", "program": "dft", "known_error": "In our tests of r²SCAN on nine mostly stiff crystals without moments, the gap's dE/d ln V was on average 1.0 eV from the measured one and its dE/dP 7 meV per GPa, though a soft crystal's error per GPa can be many times that."}, "notes": ["The slopes leave out spin–orbit coupling, which can change them.", "The remaining notes are on the crystal's structure and ground state.", "Without spin–orbit coupling, a narrow gap in r²SCAN+rVV10 of a compound of Sb, Te, Hg or Tl can be too wide as well as too narrow."], "caution": "Some of these results are doubtful; see the notes after them.", "values": {"gap_slope_with_pressure_meV_per_GPa": -203, "gap_slope_with_log_volume_eV": 6.37, "least_direct_gap_slope_with_log_volume_eV": 6.44, "hydrostatic_bulk_modulus_GPa": 31.4}, "measured": ["Measured on SnGe3Te4 (alloy, R3m): bulk modulus 34 GPa (resonant ultrasound spectroscopy at room temperature)."], "structure": {"cell": {"a": 12.126, "b": 6.128, "c": 6.145}, "sites": [["Sn", "2a", 0, 0.2387, 0], ["Ge", "2a", 0, 0.7777, 0.4872], ["Ge", "4b", 0.2495, 0.2838, 0.4846], ["Te", "2a", 0, 0.2435, 0.5167], ["Te", "2a", 0, 0.7458, 0.033], ["Te", "4b", 0.2435, 0.7411, 0.5326]], "relaxed_in": "r²SCAN+rVV10", "starting_structure": "a calculated one from the Alexandria database"}, "ground_state": {"method": "r²SCAN+rVV10", "program": "dft", "energy_above_hull_meV_per_atom": 41, "band_gap_eV": 0.56, "band_gap_with_spin_orbit_eV": 0.49, "magnetic_order": "none"}, "notes_on_the_results": {"notes": ["With 2% less and more volume (steps of 0.02 in ln V), and the shape and atoms relaxed, the pressure changes by +0.66 and −0.60 GPa, which is a bulk modulus of 31.4 GPa. Each 1% of volume changes a by 0.23%, b by 0.41% and c by 0.36%.", "The r²SCAN+rVV10 gap changes by −131 meV when squeezed and by +124 meV when stretched, so dE/d ln V is 6.37 eV and dE/dP is −202.7 meV per GPa.", "The least direct gap changes by −131 meV when squeezed and by +127 meV when stretched, so its dE/d ln V is 6.44 eV and its dE/dP is −205.0 meV per GPa.", "Its elastic constants didn't settle whether the structure is mechanically stable, and these results are for it with its symmetry kept."]}, "run_times": {"this_property": ["r²SCAN+rVV10 relaxation in a fixed cell, 6 runs (16 atoms, 100 k-points): from 26 s (2 steps) to 71 s (6 steps) on 16 vCPUs (AMD EPYC), summing to 5.2 min.", "r²SCAN+rVV10 single point with band energies, 3 runs (16 atoms, 48 k-points, bands at 33 k-points): 15 to 20 s each on 16 vCPUs (AMD EPYC), summing to 55 s.", "Together these used 98 vCPU-minutes."]}}